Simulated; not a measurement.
{"formula": "LuRh2", "space_group": "Fd-3m", "property": "relaxed structure and ground state", "method": {"name": "PBEsol", "program": "dft", "in_general": "The crystal is relaxed with density functional theory in a plane-wave PAW code, using PBEsol, a GGA functional, with spin. DFT starts from a learned potential's guess (PET-MAD or PET-OMat) where that lies near the starting structure, and from the starting structure too where the guess goes far. A few collinear magnetic orders are tried wherever a moment survives, and the relaxation keeps the starting symmetry unless such an order lowers it. All this is at 0 K, for perfectly ordered crystals, without zero-point energy, spin–orbit coupling, a Hubbard U or long-range dispersion forces."}, "structure": {"origin_choice": 2, "cell": {"a": 7.37}, "sites": [["Lu", "8a", 0.125, 0.125, 0.125], ["Rh", "16d", 0.5, 0.5, 0.5]], "relaxed_in": "PBEsol", "starting_structure": "a measured one from the Crystallography Open Database", "before_relaxation": {"space_group": "Fd-3m", "origin_choice": 2, "cell": {"a": 7.416}, "sites": [["Lu", "8a", 0.125, 0.125, 0.125], ["Rh", "16d", 0.5, 0.5, 0.5]]}}, "values": {"volume_Å3_per_atom": 16.68, "density_g_per_cm3": 12.64, "formation_energy_eV_per_atom": -0.729, "band_gap_eV": 0.0, "magnetic_order": "none"}, "measured": ["Measured at an unlisted temperature: a = 7.416 Å (Transactions of the Metallurgical Society of AIME 236, 1509, 1966; COD 1537888). The relaxed volume is 1.9% smaller."], "notes_on_the_results": {"notes": ["Relaxed LuRh₂: space group Fd-3m, 6 atoms in the primitive cell, 16.68 Å³ per atom, 12.64 g/cm³", "Neighbours: Lu has 12 Rh at 3.06 Å and 4 Lu at 3.19 Å. Rh has 6 Rh at 2.61 Å and 6 Lu at 3.06 Å [icosahedron].", "Formation energy: −0.729 eV per atom, from hcp Lu (space group P6_3/mmc) and fcc Rh (space group Fm-3m).", "Magnetism: no moments. No lower state came from starting with parallel spins.", "Band gap (PBEsol): none, so it is a metal. The density of states at the Fermi level, averaged over about 0.1 eV, is 0.54 per eV per atom."]}, "run_times": {"this_calculation": ["PBEsol single point, 5 runs (6 atoms): from 4 s (5×5×5 k-mesh, spin-polarised) to 7 s (7×7×7 k-mesh, light settings) on 4 vCPUs, summing to 23 s.", "PBEsol relaxation (6 atoms, 7×7×7 k-mesh, 5 steps): 11 s on 4 vCPUs (Intel Xeon).", "PBEsol single point with band energies (6 atoms, 432 k-points, bands at 96 k-points): 11 s on 4 vCPUs (Intel Xeon).", "Together these used 3.0 vCPU-minutes."]}}